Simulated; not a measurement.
{"material": "amorphous Ga₀.₆Al₀.₄O₁.₅ on monolayer MoTe₂", "family": "amorphous insulators on monolayer channels", "design": {"channel": "MoTe2", "host": "Ga", "guest": "Al", "share": 0.4, "nitrogen": 0}, "what": "one cell of amorphous Ga₀.₆Al₀.₄O₁.₅", "formula": "Al20Ga30O75", "method": "Quenched from the melt with the learned potential PET-MAD, which also gave the vibrations, and relaxed with its cell in r²SCAN (our DFT code). The gap with vibrations is from one snapshot, so its difference from the gap at rest is noisy. A gap is at Γ. It passes over one filled level for every 20 anions, and up to as many empty ones that are spread over fewer than ten atoms. The optical permittivity is from r²SCAN in VASP.", "check_against_measurements": {"summary": "This method failed its check, against 20 barriers for holes by photoemission on MoS₂ and WS₂ of one or more layers. A change of insulator was 1.31 eV off (root mean square), where 0.5 was allowed and predicting no change gives 1.28. The values were 1.0 eV off, and the worst, one each of TiO₂ and ZnO, 2.5 eV. Three changes of channel on silica were 0.95 eV off, against 0.57. Six conduction edges by internal photoemission were from 0.4 eV too low to 1.4 eV too high. These figures are from before hydrogen was tethered to the anions in the melt. The channel's gap, which the barrier for electrons subtracts, is unchecked, as are the density, the permittivity and the bonds.", "properties": {}}, "caveats": ["By our own rule, a cell is partly crystallised if its cations' strongest Bragg peak is over half a perfect crystal's. Glassy ones have 0.15 to 0.4 of it, and some lie between.", "The hybrid's gaps of these glasses can miss those of real films by about 2 eV either way. Silica's is 9.9 eV against a measured 8.9 (Afanas'ev and Stesmans, 2000)."], "quench_ps": 14.1, "partly_crystallised": false, "density_g_cm3": 4.429, "optical_permittivity_zz": 3.179, "gap_ev": {"r2scan": 3.079, "hse06": 4.206, "dielectric_dependent_pbe0": 5.599, "dielectric_dependent_pbe0_with_vibrations": 5.281}, "cations": {"Al": {"anions_around": 4.6, "median_bond_angstrom": 1.83}, "Ga": {"anions_around": 4.6, "median_bond_angstrom": 1.888}}, "largest_force_left_ev_angstrom": 0.03, "structure_from_learned_potential": {"lattice_angstrom": [[11.338, 0.0, 0.0], [0.0, 11.338, 0.0], [0.0, 0.0, 11.338]], "sites_fractional": [["Al", 0.5254, 0.0227, 0.5603], ["O", 0.9913, 0.7122, 0.0841], ["O", 0.8706, 0.2029, 0.9892], ["O", 0.7757, 0.8294, 0.0666], ["Ga", 0.5852, 0.1295, 0.7872], ["Al", 0.1355, 0.8103, 0.8193], ["O", 0.7382, 0.1423, 0.8402], ["Ga", 0.8904, 0.8092, 0.9401], ["Ga", 0.4568, 0.3577, 0.7676], ["Ga", 0.9994, 0.5679, 0.9784], ["Ga", 0.4135, 0.1613, 0.2136], ["O", 0.0424, 0.1356, 0.3504], ["O", 0.8527, 0.2474, 0.6447], ["O", 0.1747, 0.3959, 0.2546], ["O", 0.999, 0.2275, 0.8077], ["Al", 0.7564, 0.5821, 0.817], ["Ga", 0.1428, 0.7839, 0.0997], ["O", 0.2354, 0.2989, 0.9843], ["Al", 0.8722, 0.7926, 0.4605], ["Ga", 0.9071, 0.3499, 0.9039], ["O", 0.3752, 0.0169, 0.626], ["Ga", 0.658, 0.5936, 0.3034], ["O", 0.9875, 0.691, 0.5064], ["O", 0.8806, 0.4594, 0.0252], ["O", 0.7632, 0.7938, 0.5748], ["O", 0.5685, 0.2034, 0.2399], ["O", 0.8724, 0.8231, 0.3035], ["Ga", 0.2249, 0.0466, 0.0102], ["O", 0.2197, 0.6717, 0.1975], ["O", 0.5443, 0.7035, 0.279], ["Ga", 0.5145, 0.8706, 0.3108], ["O", 0.3584, 0.8011, 0.2966], ["O", 0.0169, 0.4492, 0.5853], ["Ga", 0.0239, 0.2873, 0.6449], ["O", 0.8457, 0.59, 0.6806], ["O", 0.979, 0.2839, 0.1737], ["O", 0.554, 0.1984, 0.9506], ["O", 0.4682, 0.657, 0.5462], ["O", 0.7068, 0.4393, 0.5504], ["Al", 0.0218, 0.9949, 0.6009], ["Ga", 0.4717, 0.6122, 0.6972], ["O", 0.5627, 0.1413, 0.4775], ["O", 0.571, 0.5022, 0.1167], ["Ga", 0.9926, 0.9694, 0.3123], ["Al", 0.5724, 0.354, 0.1821], ["Ga", 0.3526, 0.7584, 0.9452], ["Ga", 0.3266, 0.9152, 0.5041], ["Al", 0.405, 0.277, 0.9839], ["Al", 0.3383, 0.6352, 0.4699], ["Ga", 0.5132, 0.0254, 0.0027], ["O", 0.441, 0.6505, 0.8508], ["O", 0.2145, 0.0734, 0.8474], ["O", 0.6337, 0.0097, 0.6686], ["O", 0.4778, 0.0173, 0.8393], ["O", 0.3746, 0.1152, 0.0481], ["O", 0.4661, 0.4187, 0.9184], ["Al", 0.7552, 0.9546, 0.1607], ["O", 0.2627, 0.9047, 0.0816], ["O", 0.777, 0.2161, 0.3693], ["Ga", 0.1282, 0.7297, 0.5819], ["Al", 0.7077, 0.1932, 0.998], ["O", 0.509, 0.8567, 0.0043], ["O", 0.4207, 0.3226, 0.1396], ["O", 0.8905, 0.0341, 0.1868], ["O", 0.8846, 0.6534, 0.8904], ["Al", 0.5003, 0.5584, 0.9817], ["Al", 0.738, 0.3652, 0.4166], ["O", 0.4084, 0.6541, 0.068], ["Al", 0.9595, 0.1469, 0.1006], ["Ga", 0.2016, 0.2411, 0.8341], ["O", 0.1141, 0.8935, 0.2375], ["O", 0.7476, 0.8389, 0.841], ["O", 0.2391, 0.005, 0.4025], ["O", 0.2931, 0.8565, 0.8178], ["Ga", 0.9566, 0.5355, 0.4497], ["O", 0.2179, 0.5673, 0.5433], ["Ga", 0.1897, 0.1639, 0.4309], ["O", 0.489, 0.9026, 0.4698], ["Ga", 0.7273, 0.3474, 0.681], ["Al", 0.8711, 0.141, 0.7644], ["O", 0.6619, 0.9586, 0.2889], ["Ga", 0.6475, 0.1162, 0.3477], ["Ga", 0.9, 0.6906, 0.2168], ["O", 0.357, 0.5376, 0.3391], ["O", 0.0199, 0.4617, 0.8464], ["Ga", 0.9975, 0.5531, 0.7163], ["O", 0.7748, 0.6266, 0.4289], ["Al", 0.2728, 0.9269, 0.2537], ["Al", 0.2461, 0.4284, 0.6049], ["O", 0.7713, 0.6011, 0.1875], ["Al", 0.7275, 0.6133, 0.5804], ["O", 0.3889, 0.4627, 0.6697], ["Al", 0.3824, 0.6623, 0.2229], ["O", 0.6355, 0.6019, 0.7092], ["O", 0.1082, 0.4859, 0.0648], ["O", 0.3039, 0.2201, 0.3155], ["O", 0.8934, 0.0044, 0.6951], ["Ga", 0.7316, 0.4887, 0.0724], ["O", 0.9566, 0.9333, 0.4717], ["O", 0.0003, 0.5877, 0.2995], ["Ga", 0.6477, 0.7865, 0.9641], ["O", 0.1096, 0.1298, 0.0805], ["O", 0.115, 0.8852, 0.6598], ["O", 0.1738, 0.3355, 0.7062], ["O", 0.6347, 0.4281, 0.3185], ["Ga", 0.9345, 0.2547, 0.3255], ["O", 0.022, 0.8858, 0.9006], ["O", 0.103, 0.6747, 0.7338], ["O", 0.673, 0.0483, 0.063], ["Al", 0.3374, 0.9997, 0.7769], ["O", 0.3689, 0.2352, 0.8199], ["O", 0.6977, 0.3229, 0.0895], ["Al", 0.2994, 0.3788, 0.3408], ["O", 0.8914, 0.3959, 0.3946], ["O", 0.5821, 0.2742, 0.7051], ["O", 0.0859, 0.1415, 0.5777], ["O", 0.6572, 0.6176, 0.9456], ["Ga", 0.7553, 0.9047, 0.6923], ["O", 0.2598, 0.772, 0.4996], ["Ga", 0.1326, 0.324, 0.1091], ["Ga", 0.1283, 0.5451, 0.213], ["O", 0.7687, 0.4164, 0.8242], ["O", 0.1851, 0.7217, 0.9511], ["O", 0.4183, 0.9996, 0.2422], ["O", 0.2453, 0.3322, 0.4826]]}, "structure_after_r2scan": {"lattice_angstrom": [[11.13, -0.067, -0.029], [-0.067, 10.975, -0.069], [-0.029, -0.069, 11.762]], "sites_fractional": [["Al", 0.5304, 0.039, 0.5634], ["O", 0.9877, 0.7168, 0.0864], ["O", 0.8754, 0.2047, 0.9908], ["O", 0.7724, 0.8297, 0.0619], ["Ga", 0.5781, 0.1386, 0.7929], ["Al", 0.1294, 0.8094, 0.8214], ["O", 0.7354, 0.1465, 0.8449], ["Ga", 0.8897, 0.8121, 0.9429], ["Ga", 0.4376, 0.3643, 0.7653], ["Ga", 0.0235, 0.5776, 0.9673], ["Ga", 0.4091, 0.1501, 0.21], ["O", 0.0483, 0.1321, 0.3463], ["O", 0.8504, 0.2511, 0.6496], ["O", 0.1812, 0.3862, 0.2498], ["O", 0.9991, 0.2245, 0.8087], ["Al", 0.7564, 0.5848, 0.813], ["Ga", 0.1431, 0.7805, 0.0911], ["O", 0.2364, 0.2939, 0.9804], ["Al", 0.8589, 0.785, 0.4566], ["Ga", 0.9089, 0.3546, 0.9037], ["O", 0.3805, 0.0283, 0.6365], ["Ga", 0.6563, 0.6009, 0.3006], ["O", 0.9855, 0.6912, 0.5033], ["O", 0.8855, 0.4722, 0.0157], ["O", 0.7609, 0.793, 0.5806], ["O", 0.566, 0.1981, 0.2397], ["O", 0.8753, 0.8202, 0.3045], ["Ga", 0.2191, 0.0392, 0.008], ["O", 0.2267, 0.6741, 0.1853], ["O", 0.5416, 0.7142, 0.264], ["Ga", 0.5155, 0.8729, 0.3224], ["O", 0.3433, 0.7706, 0.3395], ["O", 0.0454, 0.4487, 0.5992], ["Ga", 0.0242, 0.2824, 0.6508], ["O", 0.8429, 0.5855, 0.6773], ["O", 0.977, 0.2872, 0.1771], ["O", 0.5529, 0.2007, 0.9534], ["O", 0.4667, 0.6467, 0.5401], ["O", 0.7067, 0.4425, 0.5453], ["Al", 0.0074, 0.0002, 0.5961], ["Ga", 0.4637, 0.6197, 0.6925], ["O", 0.5754, 0.1536, 0.4783], ["O", 0.5715, 0.5047, 0.1129], ["Ga", 0.9884, 0.9647, 0.3125], ["Al", 0.5735, 0.3538, 0.1817], ["Ga", 0.3542, 0.7651, 0.9447], ["Ga", 0.3311, 0.9137, 0.53], ["Al", 0.4049, 0.2773, 0.9836], ["Al", 0.3372, 0.6462, 0.4519], ["Ga", 0.5145, 0.0261, 0.9991], ["O", 0.4436, 0.6577, 0.8476], ["O", 0.2092, 0.0683, 0.8527], ["O", 0.6318, 0.0188, 0.6727], ["O", 0.4804, 0.0107, 0.8425], ["O", 0.3734, 0.1047, 0.053], ["O", 0.4582, 0.42, 0.9143], ["Al", 0.7499, 0.9536, 0.1594], ["O", 0.2631, 0.8849, 0.0463], ["O", 0.7864, 0.2272, 0.3665], ["Ga", 0.1121, 0.7542, 0.5866], ["Al", 0.7105, 0.195, 0.998], ["O", 0.5074, 0.8555, 0.0042], ["O", 0.4207, 0.3177, 0.1353], ["O", 0.8892, 0.0313, 0.1876], ["O", 0.8941, 0.6576, 0.8784], ["Al", 0.5011, 0.5592, 0.9784], ["Al", 0.7535, 0.3812, 0.4143], ["O", 0.4055, 0.6528, 0.0622], ["Al", 0.956, 0.1476, 0.1047], ["Ga", 0.1965, 0.2382, 0.8347], ["O", 0.1205, 0.8959, 0.2361], ["O", 0.744, 0.8405, 0.8407], ["O", 0.2339, 0.9922, 0.4277], ["O", 0.2877, 0.8517, 0.8153], ["Ga", 0.0279, 0.5338, 0.4509], ["O", 0.2027, 0.5543, 0.4908], ["Ga", 0.1892, 0.1607, 0.4354], ["O", 0.4911, 0.9122, 0.4755], ["Ga", 0.7223, 0.355, 0.6768], ["Al", 0.8651, 0.1433, 0.7652], ["O", 0.6618, 0.9615, 0.2885], ["Ga", 0.6531, 0.1252, 0.349], ["Ga", 0.9111, 0.6851, 0.2203], ["O", 0.3679, 0.5291, 0.3273], ["O", 0.0298, 0.4604, 0.8434], ["Ga", 0.9943, 0.5552, 0.7216], ["O", 0.7519, 0.6452, 0.4278], ["Al", 0.2645, 0.9069, 0.2979], ["Al", 0.2241, 0.4293, 0.5962], ["O", 0.7757, 0.5993, 0.1925], ["Al", 0.7214, 0.6153, 0.5785], ["O", 0.364, 0.4734, 0.6729], ["Al", 0.3871, 0.6544, 0.2164], ["O", 0.6309, 0.6012, 0.7075], ["O", 0.1108, 0.4784, 0.0644], ["O", 0.3131, 0.2093, 0.3218], ["O", 0.8856, 0.0059, 0.6935], ["Ga", 0.7369, 0.4925, 0.0723], ["O", 0.9492, 0.932, 0.4701], ["O", 0.0207, 0.5916, 0.2998], ["Ga", 0.6455, 0.7868, 0.9588], ["O", 0.1102, 0.1288, 0.0853], ["O", 0.1049, 0.901, 0.665], ["O", 0.1844, 0.3166, 0.7005], ["O", 0.6422, 0.4305, 0.3148], ["Ga", 0.9471, 0.262, 0.3265], ["O", 0.0225, 0.8947, 0.904], ["O", 0.1052, 0.6779, 0.7243], ["O", 0.6726, 0.0497, 0.0641], ["Al", 0.3364, 0.0028, 0.7817], ["O", 0.3702, 0.226, 0.8211], ["O", 0.7018, 0.3228, 0.093], ["Al", 0.3024, 0.3732, 0.3424], ["O", 0.9172, 0.406, 0.4078], ["O", 0.5727, 0.2835, 0.7077], ["O", 0.0745, 0.1439, 0.5688], ["O", 0.6602, 0.6151, 0.9421], ["Ga", 0.7478, 0.9037, 0.696], ["O", 0.2674, 0.7655, 0.5444], ["Ga", 0.1372, 0.3147, 0.1067], ["Ga", 0.1378, 0.5392, 0.2055], ["O", 0.7699, 0.4163, 0.8206], ["O", 0.1582, 0.6989, 0.9412], ["O", 0.4015, 0.9763, 0.2498], ["O", 0.2388, 0.3251, 0.4782]]}, "run_times": ["r²SCAN and HSE06 on the channel in our DFT code, 2 runs (3 to 12 atoms): 17 to 235 s each on 16 vCPUs (AMD EPYC, Intel Xeon).", "melt, quench and vibrations of the glass with PET-MAD, 6 runs (125 atoms): 1,431 to 3,516 s each on 4 vCPUs (AMD EPYC, Intel Xeon).", "r²SCAN relaxation of the glass in our DFT code, 6 runs (125 atoms): 185 to 654 s each on 16 vCPUs (AMD EPYC, Intel Xeon).", "levels of the glass in our DFT code, once with HSE06 and twice with dielectric-dependent PBE0, 6 runs (125 atoms): 289 to 630 s each on 16 vCPUs (AMD EPYC, Intel Xeon).", "melt and quench of the film with PET-MAD, 16 runs (182 atoms): 1,512 to 4,133 s each on 4 vCPUs (AMD EPYC, Intel Xeon).", "relaxation of the sheet on the film with PET-MAD and D3, 16 runs (218 atoms): 268 to 1,009 s each on 4 vCPUs (AMD EPYC, Intel Xeon).", "r²SCAN+rVV10 relaxation of the stack in our DFT code, 16 runs (218 atoms): 98 to 189 s each on 16 vCPUs (AMD EPYC, Intel Xeon)."]}